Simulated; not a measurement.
{"formula": "CrB2", "space_group": "P6_3/mmc", "property": "Bader charges", "method": {"name": "r²SCAN, with Bader's analysis of the density", "program": "our DFT code", "known_error": "In our tests on over 100 crystals, our DFT code's and VASP's mean charges of an element differed by 0.01 e in the median, and by about 0.3 e at most, in perchlorates, where our DFT code's match a calculation with all the electrons."}, "notes": ["Sites are numbered by element in the order of the structure's list, and are given only where an element's atoms differ by 0.05 e or more.", "A Bader charge is not an oxidation state: in a salt it's usually smaller, and in an alloy it also counts how the atoms share the space.", "Our own script averages the atoms' charges, and gives any maximum of the density on a bond between two like atoms of a non-metal or metalloid to those atoms.", "Electrons between the atoms, as in an electride, count as an atom's unless the density has a maximum there.", "The remaining notes are on the crystal's structure and ground state.", "r²SCAN puts the magnetic metals Cr, Fe and Co too low in energy beside many of their compounds, so one that has been made can seem unstable, most of all where that element is among its competing phases."], "caution": "The crystal's structure or ground state is in some doubt; see the notes after the results.", "values": {"mean_charges_e": {"Cr": 0.99, "B": -0.5}, "charges_of_unlike_sites_e": {"B1": -0.57, "B2": -0.59, "B3": -0.41}, "mean_basin_volumes_Å3": {"Cr": 8.4, "B": 7.4}}, "structure": {"cell": {"a": 2.904, "c": 12.737}, "sites": [["Cr", "4f", "1/3", "2/3", 0.639], ["B", "2b", 0, 0, 0.25], ["B", "2c", "1/3", "2/3", 0.25], ["B", "4f", "1/3", "2/3", 0.025]], "relaxed_in": "r²SCAN", "starting_structure": "a guess, made by putting other elements into another crystal's structure, and relaxing or resizing it with learned potentials"}, "ground_state": {"method": "r²SCAN", "program": "our DFT code", "energy_above_hull_meV_per_atom": 11, "magnetic_order": "antiferromagnetic", "kind_of_order_is_decided_in_this_method": false}, "notes_on_the_results": {"notes": ["The remaining notes are on the crystal's structure and ground state.", "The crystal lies 11 meV per atom above another structure of this formula, a measured one (COD 1510641) in space group P6/mmm.", "The magnetic order is undecided, since the lowest states are too close to rank with confidence. DFT often gives a metal weak moments that the real one lacks, so this one's may not be real."]}, "run_times": {"this_property": ["Our DFT code, r²SCAN single point with Bader charges (24 atoms, 600 k-points, spin-polarised): 48 s on 16 vCPUs (AMD EPYC)."]}}